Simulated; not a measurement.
{"formula": "Sc2TaRu5Si2", "space_group": "P4/mbm", "property": "electric field gradients and quadrupole couplings", "method": {"name": "r²SCAN", "program": "dft", "known_error": "In our tests on 74 crystals, 83 quadrupole couplings of various elements lay typically 10% from the measured ones, and within 25% four times in five, though small ones can be far off."}, "notes": ["The gradients are for atoms at rest. Vzz is the tensor's principal value of largest size. A coupling is the size of eQVzz/h, for the isotope's tabulated quadrupole moment Q (Stone, IAEA, INDC(NDS)-0833, 2021). A site's number counts its element's sites in the structure's order.", "Spin–orbit coupling is left out, which can move the gradients at and beside Ta. In our tests it moved some heavy elements' by next to nothing, and Bi's in Bi₂Se₃ by over half."], "caution": "Some of these results are doubtful; see the notes after them.", "values": {"sites": {"Sc": {"Vzz_1e21_V_per_m2": -2.29, "asymmetry": 0.59, "Vzz_axis": "at right angles to c (towards a neighbouring Si)", "isotope": "45Sc", "quadrupole_coupling_size_MHz": 12.2, "highest_NQR_line_MHz": 2.51}, "Ta": {"Vzz_1e21_V_per_m2": -3.46, "asymmetry": 0.0, "isotope": "181Ta", "quadrupole_coupling_size_MHz": 265, "highest_NQR_line_MHz": 56.8}, "Ru1": {"Vzz_1e21_V_per_m2": 9.0, "asymmetry": 0.05, "isotope": "101Ru", "quadrupole_coupling_size_MHz": 100, "highest_NQR_line_MHz": 30.0}, "Ru2": {"Vzz_1e21_V_per_m2": -5.17, "asymmetry": 0.72, "isotope": "101Ru", "quadrupole_coupling_size_MHz": 57.5, "highest_NQR_line_MHz": 15.9}, "Si": {"Vzz_1e21_V_per_m2": 0.17, "asymmetry": 0.29}}}, "structure": {"cell": {"a": 9.799, "c": 3.176}, "sites": [["Sc", "4g", 0.1727, 0.6727, 0], ["Ta", "2a", 0, 0, 0], ["Ru", "2c", 0, 0.5, 0.5], ["Ru", "8j", 0.0692, 0.2071, 0.5], ["Si", "4g", 0.3731, 0.8731, 0]], "relaxed_in": "r²SCAN", "starting_structure": "a calculated one from the Alexandria database"}, "ground_state": {"method": "r²SCAN", "program": "dft", "energy_above_hull_meV_per_atom": 0, "magnetic_order": "none"}, "notes_on_the_results": {"notes": ["At Ta, Ru1, Ru2 and Si, a coarser mesh of k-points may change the gradient by up to a quarter, or by 0.04 × 10²¹ V/m² where it is small."]}, "run_times": {"this_property": ["r²SCAN single point with electric field gradients, 2 runs (20 atoms): 14 s (288 k-points) and 21 s (600 k-points) on 16 vCPUs."]}}